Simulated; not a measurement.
{"formula": "MgMnRu2", "space_group": "P4/mmm", "property": "electric field gradients and quadrupole couplings", "method": {"name": "r²SCAN", "program": "dft", "known_error": "In our tests on 74 crystals, none a known magnet or with a U, 83 quadrupole couplings lay typically 10% from the measured ones, but small ones can be far off, and in four salts with nearly degenerate d orbitals Fe's Mössbauer splittings were mostly 1.6 to 3 times too large."}, "notes": ["The gradients are for atoms at rest. Vzz is the tensor's principal value of largest size. A coupling is the size of eQVzz/h, for the isotope's tabulated quadrupole moment Q (Stone, IAEA, INDC(NDS)-0833, 2021).", "The gradients are those of the magnetic state, whose order, uneven filling of the orbitals or slight distortion can give a site a gradient or an asymmetry that the structure's symmetry forbids. Where it makes a site's atoms differ, the largest is given. An NQR line leaves out the hyperfine field of that order, which would split it.", "The remaining notes are on the crystal's structure and ground state.", "r²SCAN can give a metal moments that are too large, or that the real one lacks, and can choose the wrong order."], "caution": "Some of these results are doubtful; see the notes after them.", "structure": {"cell": {"a": 2.988, "c": 6.323}, "sites": [["Mg", "1a", 0, 0, 0], ["Mn", "1b", 0, 0, 0.5], ["Ru", "2h", 0.5, 0.5, 0.2739]], "relaxed_in": "r²SCAN", "starting_structure": "a calculated one from the Alexandria database"}, "values": {"sites": {"Mg": {"Vzz_1e21_V_per_m2": 0.17, "asymmetry": 0.0, "isotope": "25Mg", "quadrupole_coupling_size_MHz": 0.828, "highest_NQR_line_MHz": 0.248}, "Mn": {"Vzz_1e21_V_per_m2": -0.43, "asymmetry": 0.0, "Vzz_axis": "along c", "isotope": "55Mn", "quadrupole_coupling_size_MHz": 3.44, "highest_NQR_line_MHz": 1.03}, "Ru": {"Vzz_1e21_V_per_m2": null}}}, "ground_state": {"method": "r²SCAN", "program": "dft", "energy_above_hull_meV_per_atom": 102, "magnetic_order": "antiferromagnetic"}, "notes_on_the_results": {"notes": ["In 10²¹ V/m², Vzz comes out as +0.31 (asymmetry 0.00) at Ru. That isn't given as a value, since it changes much with the k-points.", "At Mn, a coarser mesh of k-points changes the gradient by 14%.", "By Löwdin's projections, Mn's d orbitals hold 5.55 electrons, and dxy + dx²−y² − (dxz + dyz)/2 − dz² is 0.00, with z along the axis of Vzz. These counts move charge from anions to cations, so they compare only between sites with like neighbours, and to about 0.03 electron. A positive imbalance makes Vzz more positive, but uneven p orbitals, which aren't counted, often outweigh it.", "At Mg, a coarser mesh of k-points may change the gradient by up to a quarter, or by 0.04 × 10²¹ V/m² where it is small."]}, "run_times": {"this_property": ["r²SCAN single point with electric field gradients, 2 runs (8 atoms, spin-polarised): 16 s (1,734 k-points) and 47 s (3,528 k-points) on 16 vCPUs (Intel Xeon).", "r²SCAN single point (8 atoms, 1,944 k-points, spin-polarised): 23 s on 16 vCPUs (Intel Xeon).", "Together these used 23 vCPU-minutes."]}}